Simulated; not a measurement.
{"formula": "Rb2K3O3", "space_group": "Cm", "property": "band gap", "method": {"name": "HSE06, without phonons or spin–orbit coupling", "program": "dft", "known_error": "In our tests HSE06 and r²SCAN disagreed on which magnets are half-metals, as on Co₂MnSi and Co₂FeSi, and we have no test of one spin's gap against measurement."}, "notes": ["HSE06 exaggerates a metal's splitting of the spins, and can make a half-metal of one that really has no such gap, or no moments.", "The calculation keeps the crystal's symmetry, so it could miss a gap that needs orbitals or charges to order, or atoms to pair.", "The remaining notes are on the crystal's structure and ground state.", "r²SCAN+rVV10 can give a metal moments that are too large, or that the real one lacks, and can choose the wrong order."], "caution": "The crystal's structure or ground state is in some doubt; see the notes after the results.", "structure": {"cell": {"a": 13.381, "b": 5.149, "c": 13.158, "beta": 90.94}, "sites": [["Rb", "2a", 0, 0, 0], ["Rb", "2a", -0.0015, 0, 0.6546], ["Rb", "2a", 0.344, 0, 0.4533], ["Rb", "2a", 0.6116, 0, 0.1561], ["K", "2a", 0.0709, 0, 0.3292], ["K", "2a", 0.2515, 0, 0.9662], ["K", "2a", 0.254, 0, 0.6936], ["K", "2a", 0.36, 0, 0.1859], ["K", "2a", 0.5419, 0, 0.8273], ["K", "2a", 0.5981, 0, 0.5073], ["O", "2a", 0.1162, 0, 0.8278], ["O", "2a", 0.1614, 0, 0.5159], ["O", "2a", 0.1698, 0, 0.1499], ["O", "2a", 0.444, 0, 0.0088], ["O", "2a", 0.4438, 0, 0.6408], ["O", "2a", 0.4952, 0, 0.3303]], "relaxed_in": "r²SCAN+rVV10", "starting_structure": "a calculated one from the Alexandria database"}, "values": {"band_gap_eV": 0.0, "gap_of_one_spin_eV": 1.64, "sizes_of_the_largest_moments_within_atomic_spheres_μB": {"O": 0.54}}, "ground_state": {"method": "r²SCAN+rVV10", "program": "dft", "energy_above_hull_meV_per_atom": 131, "band_gap_eV": 0.0, "magnetic_order": "ferromagnetic", "kind_of_order_is_decided_in_this_method": false}, "notes_on_the_results": {"notes": ["It is a half-metal in HSE06: the majority spin has a gap of 1.64 eV, with the Fermi level about 0.4 eV above the gap's lower edge.", "In r²SCAN+rVV10 it is a half-metal too.", "The remaining notes are on the crystal's structure and ground state.", "The magnetic order is undecided, since the lowest states are too close to rank with confidence.", "The crystal's carriers and moments are those of holes in its anions' p bands. A functional without exact exchange spreads such holes too far, and so can a hybrid on the same symmetric structure. A real crystal would probably trap them, on single anions or in bonds between two, and not be a magnetic metal."]}, "run_times": {"this_property": ["HSE06 single point with band energies (16 atoms, 40 k-points, bands at 7 k-points, spin-polarised): 2.0 min on 32 vCPUs (Intel Xeon)."]}}